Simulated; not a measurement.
{"step": "CH3C(C)C(C)CH2* → CH2C(C)C(C)CH2* + H*", "face": "Ru(0001)", "about": "Part of a network of reactions for the thermal atomic layer deposition of Ru on itself. The slab was cut from the crystal at rev-vdW-DF2's lattice (a = 2.711, c = 4.276 Å), and is 6.4 Å thick, with its lowest 50% of atoms held. In rev-vdW-DF2's tests of this slab with Cl, CO and an adatom, a finer k-mesh than the energies' moved an energy of adsorption by up to 0.01 eV (0.5%), a wider cell (where the site was the same) by 0.01 eV (0.6%), and more held layers by 0.07 eV (3.3%), where the percentages are of those energies' mean size.", "method": "Plane-wave PAW DFT in our DFT code. rev-vdW-DF2 made the structures and vibrations, from starts that learned potentials proposed, and r²SCAN+rVV10, optB88-vdW and RPBE are single points on those structures. optB88-vdW is close kin to rev-vdW-DF2, so their agreement shows little, and RPBE has no dispersion, so it binds large fragments too weakly. A star marks what is adsorbed. Each fragment is alone in its cell on a clean face, where a film that grows is crowded and rough. Energies are electronic, with no zero-point energy unless they say so. The slab is Ru64, with its lowest 32 atoms held, in a cell of 1.02 nm² by 25 Å, with a dipole correction. Its k-mesh is 2×2 shifted for structures and 3×3 shifted for energies, which are extrapolated from a Gaussian smearing of 0.2 eV. Each energy had a search for lower electronic states. rev-vdW-DF2's also tested for a magnet, and the other methods have spin only where it found one. Wavenumbers are with the slab held still, so by the reduced mass the stretch of a bond to one of its atoms is too low, by up to about half where that atom is much the lighter. Reactants and products are each at their lowest found, and apart, from runs that aren't among those timed here. Atoms count as bonded within 1.22 times the sum of their covalent radii plus 0.1 Å, and hollows of different stacking aren't told apart.", "search": "The learned potential PET-MAD began 18 scans and 40 guesses with the bonds half made, and refined the lowest, which it also tried at 24 other places. Another learned potential climbed from 32 copies of the lowest tops. DFT tried 1 of the lowest paths, and a lower one may exist. Moves between sites and conformers are taken to be faster than the step. One calculator jumped between all these structures, which is the likely cause of any warning on its trajectory's energy.", "known_errors": ["Against 15 barriers of small molecules on Ru, Rh, Ir and NiAl, derived from measurements (three are those of functionals that match molecular beams, one of them RPBE), the mean absolute error was 0.41 eV (46% of the mean size) in rev-vdW-DF2, 0.50 (55%) in r²SCAN+rVV10, 0.35 (39%) in optB88-vdW and 0.16 (18%) in RPBE. On average rev-vdW-DF2 put the 7 from the gas 0.56 eV (77%) too low, the 5 splittings on the surface 0.29 eV (31%) too low and the 3 recombinations 0.28 eV (22%) too high. In rev-vdW-DF2, 29 differences between them of over 0.2 eV (0.87 on average) were 58% off, and 86% had the right sign. So rev-vdW-DF2 missed our pass mark (0.2 eV and 25%, with differences under 50% off and 85% right in sign). RPBE met it. Trends between faces are barely tested. No measured case had a halogen, a precursor or a large ligand, or was on Mo or a silicide.", "A random 162 steps were searched again on PET-MAD alone, about three times as hard and from another seed. In rev-vdW-DF2 its top was over 0.1 eV lower (about 14% of a typical barrier) in 24, and that much higher in 11. Only 10 of the lower ones were converged saddles that lead to the products, and those were at most 0.5 eV lower.", "As a test of the program alone, VASP made r²SCAN+rVV10 single points on the same structures for 1099 steps of smaller fragments without spin. Its barriers differed from our DFT code's by a mean 0.004 eV (0.6% of their mean size), and by at most 0.03."], "outcome": "The top is a saddle that was converged on DFT's forces, with a negative curvature along its mode. DFT relaxations from its two sides gave the structures before and after it. Those could stop at 0.05 eV/Å, so either may be a shelf and no true minimum.", "top_above_the_reactants_eV": {"rev-vdW-DF2": 0.9, "r²SCAN+rVV10": 0.86, "optB88-vdW": 1.0, "RPBE": 1.12, "range": "0.26 eV, 27% of their mean size (0.14 eV without RPBE)"}, "reaction_energy_eV": {"rev-vdW-DF2": -0.02, "r²SCAN+rVV10": -0.12, "optB88-vdW": 0.08, "RPBE": 0.23, "range": "0.35 eV, 311% of their mean size (0.20 eV without RPBE)", "signs": "differ"}, "rates": {"about": "By transition-state theory, at kT/h over the highest in free energy of the top and the two sides, with no tunnelling, diffusion or count of equivalent paths. Where two fragments meet, a constant is per site, and is to be multiplied by both coverages. The adsorbate's atoms vibrate harmonically on a rigid slab, with imaginary modes and those under 50 cm⁻¹ raised to that, which understates the entropy of what is loosely bound.", "°C": [200, 300, 400], "forward": {"rev-vdW-DF2_zero_point_change_to_the_top_eV": -0.16, "rev-vdW-DF2_prefactor_over_the_top_at_300_°C_per_s": "4.1e+12", "log10_rate_constant_per_s": {"rev-vdW-DF2": [4.7, 6.1, 7.1], "r²SCAN+rVV10": [5.1, 6.4, 7.4], "optB88-vdW": [3.7, 5.3, 6.4], "RPBE": [2.4, 4.2, 5.5], "range": [2.7, 2.2, 1.9], "range_without_RPBE": [1.4, 1.1, 1.0]}}, "backward": {"rev-vdW-DF2_zero_point_change_to_the_top_eV": -0.04, "rev-vdW-DF2_prefactor_over_the_top_at_300_°C_per_s": "1.6e+13", "log10_rate_constant_per_s": {"rev-vdW-DF2": [3.7, 5.4, 6.6], "r²SCAN+rVV10": [3.0, 4.8, 6.1], "optB88-vdW": [3.8, 5.5, 6.7], "RPBE": [4.1, 5.8, 6.9], "range": [1.1, 1.0, 0.8], "range_without_RPBE": [0.8, 0.7, 0.6]}}}, "in_rev-vdW-DF2": {"apart": {"CH3C(C)C(C)CH2*": "C to 3 Ru (×2); C to 1 Ru (×3)", "CH2C(C)C(C)CH2*": "C to 3 Ru (×2); C to 1 Ru (×4)", "H*": "H to 3 Ru"}, "along_the_path": {"before": {"eV_against_the_top_on_the_structures_mesh": -0.89, "parting_C8–H11_Å": 1.1, "bonded": "C to 3 Ru (×2); C to 1 Ru (×3)"}, "top": {"eV_against_the_top_on_the_structures_mesh": 0.0, "parting_C8–H11_Å": 1.45, "bonded": "C to 3 Ru (×2); C to 1 Ru (×4); H to 2 Ru"}, "after": {"eV_against_the_top_on_the_structures_mesh": -0.37, "parting_C8–H11_Å": 2.25, "bonded": "C to 3 Ru (×2); C to 1 Ru (×4); H to 3 Ru"}}, "at_the_top": {"bonds_to_the_slab_Å": {"C1–Ru(s)": [1.99, 2.0, 2.12], "C2–Ru(s)": [2.2], "C3–Ru(s)": [2.27], "C6–Ru(s)": [2.19], "C7–Ru(s)": [1.98, 2.0, 2.15], "C8–Ru(s)": [2.36], "H11–Ru(s)": [1.8, 2.0]}, "own_bonds_Å": {"C1–C2": 1.45, "C2–C3": 1.42, "C2–C6": 1.49, "C6–C7": 1.45, "C6–C8": 1.45}, "bader_charge_e": -1.08, "bader_charges_e": {"C1": -0.48, "C2": -0.04, "C3": -0.13, "C6": -0.05, "C7": -0.47, "C8": -0.08}, "work_function_eV": {"clean": 5.3, "with_it": 4.53}, "d_band_centre_of_the_bonded_atoms_when_clean_eV": -1.46, "largest_move_of_a_slab_atom_Å": 0.24, "wavenumbers_cm-1": "680i 142 196 220 278 310 329 365 413 479 530 573 593 627 668 707 781 871 899 985 1011 1074 1159 1230 1289 1313 1406 1432 1439 3011 3029 3094 3111", "structure_Å": "C1 0.00 0.00 1.30; C2 0.61 -1.02 2.13; C3 2.00 -0.92 2.39; H4 2.41 0.06 2.65; H5 2.55 -1.77 2.79; C6 -0.18 -2.28 2.14; C7 -1.38 -2.25 1.33; C8 0.34 -3.57 2.55; H9 -0.40 -4.30 2.89; H10 1.28 -3.58 3.11; H11 0.86 -4.36 1.45; Ru(s) -1.32 -0.77 0.01; Ru(s) 1.57 -0.87 0.16; Ru(s) 0.12 1.57 0.09; Ru(s) 0.17 -3.25 0.22; Ru(s) -2.64 -3.20 0.11; Ru(s) 1.50 -5.58 0.00"}}, "run_times": ["a search for a fragment's poses with the learned potential PET-MAD (75 atoms): 409 s on 16 vCPUs (AMD EPYC).", "a search for a step's saddles with the learned potential PET-MAD (75 atoms): 583 s on 16 vCPUs (AMD EPYC).", "rev-vdW-DF2 search for a saddle and its ends in our DFT code, with the learned potential PET-MAD choosing the steps (75 atoms): 388 s on 16 vCPUs (AMD EPYC).", "rev-vdW-DF2 relaxation of a slab in our DFT code (64 atoms): 29 s on 16 vCPUs (AMD EPYC).", "rev-vdW-DF2 single point on a slab in our DFT code, with a search for lower electronic states, 3 runs (64 to 75 atoms): 18 to 319 s each on 16 vCPUs (AMD EPYC).", "r²SCAN+rVV10 single point on a slab in our DFT code, with a search for lower electronic states, 2 runs (64 to 75 atoms): 115 to 128 s each on 16 vCPUs (AMD EPYC).", "optB88-vdW single point on a slab in our DFT code, with a search for lower electronic states, 2 runs (64 to 75 atoms): 35 to 48 s each on 16 vCPUs (AMD EPYC).", "RPBE single point on a slab in our DFT code, with a search for lower electronic states, 2 runs (64 to 75 atoms): 31 to 34 s each on 16 vCPUs (AMD EPYC).", "searches for saddles and their ends with a learned potential, and not DFT (75 atoms): 18 s on one shared H100.", "rev-vdW-DF2 force constants of an adsorbate by finite differences in our DFT code, 2 runs (75 atoms): 449 to 470 s each on 16 vCPUs (AMD EPYC)."]}